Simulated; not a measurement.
{"formula": "CaFe2AsP", "space_group": "I4mm", "property": "altermagnetism and spin splitting", "method": {"name": "r²SCAN", "program": "dft", "known_error": "Its classing of a given order agreed with a second analysis for all 137 antiferromagnets in our tests, so it is as sure as the calculated order and structure."}, "notes": ["In the calculated order, spins are opposed in half of the Fe–Fe pairs at 2.72 Å and in all at 3.84 Å. The real crystal's pattern can be another.", "The remaining notes are on the crystal's structure and ground state.", "r²SCAN puts the magnetic metals Cr, Fe and Co too low in energy beside many of their compounds, so one that has been made can seem unstable, most of all where that element is among its competing phases.", "In square sheets of Fe in tetrahedra, r²SCAN gives moments that are too large, and often a gap. Real crystals with such sheets are mostly metals, with smaller moments or, as in FeSe and LiFeAs, no magnetic order.", "r²SCAN can give a metal moments that are too large, or that the real one lacks, and can choose the wrong order."], "caution": "The crystal's structure or ground state is in some doubt; see the notes after the results.", "structure": {"cell": {"a": 3.843, "c": 11.767}, "sites": [["Ca", "2a", 0, 0, 0], ["Fe", "4b", 0, 0.5, 0.239], ["As", "2a", 0, 0, 0.3621], ["P", "2a", 0, 0, 0.6343]], "relaxed_in": "r²SCAN", "starting_structure": "a calculated one from the Open Quantum Materials Database"}, "values": {"is_altermagnet": false, "largest_spin_moment_within_a_sphere_μB": 2.55, "best_other_order_less_best_altermagnet_meV_per_magnetic_atom": -201}, "ground_state": {"method": "r²SCAN", "program": "dft", "energy_above_hull_meV_per_atom": 47, "magnetic_order": "antiferromagnetic"}, "notes_on_the_results": {"notes": ["It isn't an altermagnet, since a translation takes one spin's atoms to the other's, which makes the two spins' bands the same at every k-point. Of the orders that were searched, the best altermagnet lies 201 meV per Fe higher. That compares the best order of each sort on the structure and k-points of the search's rougher runs, and so leaves out what each gains by relaxing.", "The remaining notes are on the crystal's structure and ground state.", "In its magnetic order, a distortion strains the crystal by up to 1.8%, which is averaged out in the structure that is given."]}}